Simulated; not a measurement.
{"formula": "Y4RuTe3", "space_group": "Cmmm", "property": "electric field gradients and quadrupole couplings", "method": {"name": "r²SCAN+rVV10", "program": "dft", "known_error": "In our tests on 74 crystals, 83 quadrupole couplings of various elements lay typically 10% from the measured ones, and within 25% four times in five, though small ones can be far off."}, "notes": ["The gradients are for atoms at rest. Vzz is the tensor's principal value of largest size. A coupling is the size of eQVzz/h, for the isotope's tabulated quadrupole moment Q (Stone, IAEA, INDC(NDS)-0833, 2021). A site's number counts its element's sites in the structure's order.", "Spin–orbit coupling is left out, which can move the gradients at and beside Te. In our tests it moved some heavy elements' by next to nothing, and Bi's in Bi₂Se₃ by over half."], "caution": "Some of these results are doubtful; see the notes after them.", "values": {"sites": {"Y1": {"Vzz_1e21_V_per_m2": 3.91, "asymmetry": 0.33}, "Y2": {"Vzz_1e21_V_per_m2": -1.37, "asymmetry": 0.89}, "Ru": {"Vzz_1e21_V_per_m2": 19.6, "asymmetry": 0.29, "Vzz_axis": "along b (towards a neighbouring Y)", "isotope": "101Ru", "quadrupole_coupling_size_MHz": 219, "highest_NQR_line_MHz": 64.5}, "Te1": {"Vzz_1e21_V_per_m2": -8.88, "asymmetry": 0.14}, "Te2": {"Vzz_1e21_V_per_m2": -6.99, "asymmetry": 0.96}}}, "structure": {"cell": {"a": 8.881, "b": 12.221, "c": 4.159}, "sites": [["Y", "4g", 0.2768, 0, 0], ["Y", "4j", 0, 0.2864, 0.5], ["Ru", "2c", 0.5, 0, 0.5], ["Te", "2d", 0, 0, 0.5], ["Te", "4e", 0.25, 0.25, 0]], "relaxed_in": "r²SCAN+rVV10", "starting_structure": "a calculated one from the Alexandria database"}, "ground_state": {"method": "r²SCAN+rVV10", "program": "dft", "energy_above_hull_meV_per_atom": 75, "magnetic_order": "none"}, "notes_on_the_results": {"notes": ["By Löwdin's projections, Ru's d orbitals hold 7.66 electrons, and dxy + dx²−y² − (dxz + dyz)/2 − dz² is +0.12, with z along the axis of Vzz. These counts move charge from anions to cations, so they compare only between sites with like neighbours, and to about 0.03 electron. A positive imbalance makes Vzz more positive, but uneven p orbitals, which aren't counted, often outweigh it.", "At Y1, Y2, Te1 and Te2, a coarser mesh of k-points may change the gradient by up to a quarter, or by 0.04 × 10²¹ V/m² where it is small.", "Where the asymmetry is near 1, Vzz's sign and axis say little."]}, "run_times": {"this_property": ["r²SCAN+rVV10 single point with electric field gradients, 2 runs (8 atoms): 16 s (784 k-points) and 29 s (1,920 k-points) on 16 vCPUs (AMD EPYC).", "r²SCAN+rVV10 single point (8 atoms, 384 k-points): 44 s on 4 vCPUs (AMD EPYC).", "Together these used 15 vCPU-minutes."]}}